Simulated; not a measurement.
{"fragment": "AlCl", "formula": "AlCl", "face": "Co(0001)", "about": "Part of a network of reactions for the thermal atomic layer deposition of Co on itself. The slab was cut from the crystal at rev-vdW-DF2's lattice (a = 2.478, c = 4.003 Å), and is 6.0 Å thick, with its lowest 50% of atoms held. It's a magnet in rev-vdW-DF2, with up to 1.7 μB on an atom, and the learned potentials that proposed its structures take no spin. In rev-vdW-DF2's tests of this slab with Cl, CO and an adatom, a finer k-mesh than the energies' moved an energy of adsorption by up to 0.02 eV (1.2%), a wider cell (where the site was the same) by 0.01 eV (0.7%), and more held layers by 0.02 eV (0.9%), where the percentages are of those energies' mean size. r²SCAN+rVV10 makes the clean slab a stronger magnet than rev-vdW-DF2 does (1.80 μB an atom against 1.67), and can stand apart on it: counted from CH₄ and H₂, it puts a C atom 0.67 eV higher, against at most 0.13 on the pure metals without spin.", "method": "Plane-wave PAW DFT. rev-vdW-DF2 made the structures and vibrations, from starts that learned potentials proposed, and r²SCAN+rVV10, optB88-vdW and RPBE are single points on those structures. optB88-vdW is close kin to rev-vdW-DF2, so their agreement shows little, and RPBE has no dispersion, so it binds large fragments too weakly. A star marks what is adsorbed. Each fragment is alone in its cell on a clean face, where a film that grows is crowded and rough. Energies are electronic, with no zero-point energy unless they say so. The slab is Co64, with its lowest 32 atoms held, in a cell of 0.85 nm² by 22.5 Å, with a dipole correction. Its k-mesh is 2×2 shifted for structures and 3×3 shifted for energies, which are extrapolated from a Gaussian smearing of 0.2 eV. Each energy had a search for lower electronic states. rev-vdW-DF2's also tested for a magnet, and the other methods have spin only where it found one. Free molecules and solids were relaxed in rev-vdW-DF2 too, in cells and meshes of their own, and each method has one cutoff for them and the slab. Atoms count as bonded within 1.22 times the sum of their covalent radii plus 0.1 Å, and hollows of different stacking aren't told apart. Wavenumbers are with the slab held still, so by the reduced mass the stretch of a bond to one of its atoms is too low, by up to about half where that atom is much the lighter.", "search": "The learned potential PET-MAD relaxed 40 starts, which were made by docking it at random sites. It then tried 16 changes to the lowest. Another learned potential relaxed 48 more starts. DFT relaxed 3 of the proposed structures.", "known_errors": ["Against 9 binding energies of H, O and small molecules on Ru, Rh and Ir, derived from measurements, the mean absolute error was 0.33 eV (29% of the mean size) in rev-vdW-DF2, 0.49 (43%) in r²SCAN+rVV10, 0.33 (29%) in optB88-vdW and 0.29 (25%) in RPBE. In rev-vdW-DF2, all of them were too strong. RPBE's error is mostly that of NH₃ and two alkanes, which it binds too weakly or not at all. In rev-vdW-DF2, 7 differences between them of over 0.2 eV (0.61 on average) were 25% off, and 100% had the right sign. So rev-vdW-DF2 missed our pass mark (0.2 eV and 25%, with differences under 50% off and 85% right in sign). Trends between faces are barely tested. No measured case had a halogen, a precursor or a large ligand, or was on Mo or a compound.", "In all 26 whole reactions that were checked against tabulated enthalpies (of metal halides, carbonyls and RuO₄), all four methods put the way from the gaseous precursor to the film too far uphill, by a mean 1.6 to 1.9 eV a molecule (47% to 57% of the mean size). Their spread doesn't show this error, and how it's shared among the steps is unknown.", "A random 75 early fragments were searched again, about three times as hard and from another seed. In rev-vdW-DF2 that found a state over 0.1 eV lower (3% of a mean formation energy) in 6 of them, by at most 0.8 eV. The larger ones among them had had about 50 to 65 starts on PET-MAD, where later ones have 112."], "first_starts_that_became_something_else_on_PET-MAD": {"Al* + Cl*": 11}, "adsorption_energy_eV": {"reaction": "AlCl(g) → AlCl*", "rev-vdW-DF2": -2.66, "r²SCAN+rVV10": -3.07, "optB88-vdW": -2.61, "RPBE": -2.24, "range": "0.83 eV, 31% of their mean size (0.46 eV without RPBE)", "signs": "agree"}, "formation_energy_eV": {"reaction": "Al(solid) + HCl(g) → AlCl* + 0.5 H2(g)", "rev-vdW-DF2": -2.28, "r²SCAN+rVV10": -2.3, "optB88-vdW": -2.41, "RPBE": -1.9, "range": "0.51 eV, 23% of their mean size (0.13 eV without RPBE)", "signs": "agree"}, "desorption": {"about": "Whole, by detailed balance with an ideal gas, assuming that every collision sticks with no barrier, on 15 sites a nm². It may react sooner. The adsorbate's atoms vibrate harmonically on a rigid slab, with imaginary modes and those under 50 cm⁻¹ raised to that, which understates the entropy of what is loosely bound.", "°C": [200, 300, 400], "rev-vdW-DF2_zero_point_change_on_adsorbing_eV": 0.04, "free_energy_of_adsorption_at_10_Pa_eV": {"rev-vdW-DF2": [-1.52, -1.29, -1.07], "r²SCAN+rVV10": [-1.92, -1.7, -1.47], "optB88-vdW": [-1.47, -1.24, -1.02], "RPBE": [-1.1, -0.87, -0.65]}, "log10_rate_constant_per_s": {"rev-vdW-DF2": [-12.2, -7.4, -4.1], "r²SCAN+rVV10": [-16.5, -11.0, -7.1], "optB88-vdW": [-11.7, -7.0, -3.7], "RPBE": [-7.7, -3.7, -0.9], "range": [8.8, 7.3, 6.2], "range_without_RPBE": [4.8, 4.0, 3.4]}}, "in_rev-vdW-DF2": {"bonded": "Al to 3 Co", "bonds_to_the_slab_Å": {"Al1–Co(s)": [2.41, 2.42, 2.42]}, "own_bonds_Å": {"Al1–Cl2": 2.1}, "bader_charge_e": 0.82, "bader_charges_e": {"Al1": 1.61, "Cl2": -0.8}, "work_function_eV": {"clean": 5.21, "with_it": 5.49}, "d_band_centre_of_the_bonded_atoms_when_clean_eV": -1.39, "moment_of_the_cell_μB": {"clean": 106.89, "with_it": 106.11}, "largest_move_of_a_slab_atom_Å": 0.03, "wavenumbers_cm-1": "42 42 103 104 185 565", "structure_Å": "Al1 0.00 0.00 1.93; Cl2 0.01 0.00 4.02; Co(s) -1.25 0.72 0.00; Co(s) 0.01 -1.46 0.00; Co(s) 1.27 0.72 0.00"}, "run_times": ["a search for a fragment's poses with the learned potential PET-MAD (66 atoms): 94 s on 16 vCPUs (AMD EPYC).", "relaxations with a learned potential, and not DFT (66 atoms): 7 s on one shared H100.", "rev-vdW-DF2 relaxation of a slab, 4 runs (64 to 66 atoms): 82 to 261 s each on 16 vCPUs (AMD EPYC, Intel Xeon).", "rev-vdW-DF2 single point on a slab, with a search for lower electronic states, 3 runs (64 to 66 atoms): 132 to 294 s each on 16 vCPUs (AMD EPYC, Intel Xeon).", "r²SCAN+rVV10 single point on a slab, with a search for lower electronic states, 2 runs (64 to 66 atoms): 241 to 580 s each on 16 vCPUs (AMD EPYC, Intel Xeon).", "optB88-vdW single point on a slab, with a search for lower electronic states, 2 runs (64 to 66 atoms): 277 to 331 s each on 16 vCPUs (Intel Xeon).", "RPBE single point on a slab, with a search for lower electronic states, 2 runs (64 to 66 atoms): 124 to 249 s each on 16 vCPUs (AMD EPYC, Intel Xeon).", "rev-vdW-DF2 force constants of an adsorbate by finite differences in the DFT code (66 atoms): 242 s on 16 vCPUs (AMD EPYC)."]}